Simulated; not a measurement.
{"formula": "Ag2InGaSe4", "space_group": "I-4", "property": "point defect", "of": {"defect": "Ag on In's site"}, "method": {"name": "r²SCAN+rVV10 supercell at one k-point, searched from several starting structures in PBEsol, corrected for its size, and set against HSE06's band edges", "program": "VASP 6.6.1, with our DFT code for the band edges and the permittivity, and pydefect 0.10.1 for the correction"}, "notes": ["Charges from +4 to −4 were calculated, in a supercell of 48 atoms whose images lie 11.1 Å apart. There, at one mean-value k-point, away from Γ, VASP relaxed 29 defect structures with PBEsol, and then, with r²SCAN+rVV10, the best at each charge that the defect held. A relaxation stops, often at its first step in the second functional, once it is predicted to gain under 4 meV more in the first or 8 meV in the second, and that gain is counted. One that runs out of steps may have up to 50 meV left. The size correction (after Kumagai and Oba) uses a static permittivity of 10.7 to 11.0 by axis.", "The remaining notes are on the crystal's structure and ground state.", "r²SCAN+rVV10 puts Cu's and Ag's filled d levels too high, so such a compound's gap is typically 0.6 to 1.1 eV too narrow, and can close."], "caution": "Some of these results are doubtful; see the notes after them.", "values": {"host_band_gap_eV": 1.18, "stable_charges": [0, -1, -2], "further_charges_may_be_stable": true, "transition_levels": [{"charges": "0/-1", "above_valence_band_eV": null, "below_conduction_band_eV": null}, {"charges": "-1/-2", "above_valence_band_eV": 0.98, "below_conduction_band_eV": 0.21}], "formation_energy_with_fermi_level_at_valence_band_top_eV": {"0": null, "-1": 1.55, "-2": 2.52}, "formation_energy_with_fermi_level_in_mid_gap_eV": 0.96, "growth_for_these_energies": {"favours_the_defect": "most", "chemical_potentials_from_elements_at_0_K_eV": {"Ag": -0.16, "In": -1.73}, "in_equilibrium_with": ["solid AgGaSe₂ from the Materials Project", "solid AgInSe₂ from the Materials Project", "solid AgSe₂ (structure by analogy)", "solid Ag₉GaSe₆ from the Materials Project"]}, "opposite_growth": {"chemical_potentials_from_elements_at_0_K_eV": {"Ag": 0.0, "In": -0.83}, "in_equilibrium_with": ["elemental Ag", "solid AgGaSe₂ from the Materials Project", "solid AgInSe₂ from the Materials Project", "solid InGaSe₃ from the Materials Project"], "adds_to_formation_energy_eV": 0.74}, "unpaired_electrons": {"0": 2, "-1": 1, "-2": 0}}, "structure": {"cell": {"a": 6.048, "c": 11.377}, "sites": [["Ag", "2a", 0, 0, 0], ["Ag", "2c", 0, 0.5, 0.25], ["In", "2b", 0, 0, 0.5], ["Ga", "2d", 0, 0.5, 0.75], ["Se", "8g", 0.2316, 0.2643, 0.6312]], "relaxed_in": "r²SCAN+rVV10", "starting_structure": "a calculated one from the Materials Project"}, "ground_state": {"method": "r²SCAN+rVV10", "program": "our DFT code", "energy_above_hull_meV_per_atom": 1, "magnetic_order": "none"}, "notes_on_the_results": {"notes": ["Aligned by the mean electrostatic potential, HSE06's valence-band top lies 0.35 eV below r²SCAN+rVV10's, and its conduction-band bottom 0.25 eV above r²SCAN+rVV10's, whose gap is 0.58 eV with the supercell's settings. Unless it is said below, a deep level stays put while those edges move, so its depth changes by that edge's shift.", "At a charge of 0 the hole has a wide orbital made of the band's own states, so that hole's energy is counted from the valence-band top, and moves with it from r²SCAN to HSE06. It isn't clear whether one of its orbitals shifts with a band edge from r²SCAN to HSE06, which leaves its acceptor level (between 0.21 and 0.56 eV above the valence-band top) unsettled.", "At a charge of −2, it has 4 Se at 2.60 Å, where In had 4 Se at 2.60 Å. At a charge of −1, with one unpaired electron and 46% of the atoms' spin on three Se and one Ag, it has 4 Se at 2.59 Å, where In had 4 Se at 2.60 Å. At a charge of 0, with two unpaired electrons and 44% of the atoms' spin on four Se and one Ag, it has 4 Se at 2.58 Å, where In had 4 Se at 2.60 Å.", "At a charge of 0 the defect can capture an electron from the conduction-band bottom, which frees 0.97 eV. Its luminescence isn't settled, since its level (0/−1) turns on whether one of its orbitals moves with a band edge, which is in doubt, so these numbers are only for information. The atoms then move, by 2.1 amu^½ Å in mass-weighted distance, and give 0.08 eV to phonons, so the emission peaks at 0.90 eV. Of that relaxation, 0.04 eV is the correction for the cell's size, mostly for the ions' polarisation beyond it. The motion and its forces are only those within the cell. They relax too little within the cell for the phonons' energy to be told from noise, but by a classical estimate the band is 0.15 eV wide at half its height at 300 K. As it came, that energy is 20 meV, for a Huang–Rhys factor of 3.8, which is only for information. The two states' parabolas cross 2.7 eV up, which is the classical barrier to capture without light. Any error in HSE06's gap passes into these energies.", "Where Ag has a partly filled d or f shell, its levels are less sure, since r²SCAN misplaces such a shell. That near the conduction-band bottom, and at so high a charge, (−1/−2) may not lie in the gap at all, given the error of the correction for the cell's size.", "These further numbers aren't settled. At a charge of −1 the search for a trapped hole found one that is bound by 0.92 eV, but only 19% of it lies on its leading atom. The distortion that traps the hole costs 0.09 eV, so that its light would peak at 0.18 eV.", "These numbers aren't settled, and are only for information. With the Fermi level at the valence-band top, the formation energy came out at 1.93 eV at a charge of +2, 1.50 eV at +1 and 1.34 eV at 0. Counted from the valence-band top, the runs put the level (0/−1) at 0.21 eV.", "With the Fermi level at the valence-band top, the formation energy is 4.33 eV at a charge of +4 and 2.91 eV at +3. By these runs those charges are never stable, and in a larger cell the defect may not keep them.", "The level (−1/−2) lies inside r²SCAN's own conduction band, and would leave the gap if it moved with that edge to HSE06's. The depth of the level (−1/−2) is nearly all the valence-band top's move to HSE06's and the size correction, so it may in truth be shallow. Each charge's spin was chosen at a k-point that splits degenerate levels, and in PBEsol unless another came close there, so a higher one may be the true one. Only the nearest neighbours are listed, so longer bonds may be left out."], "on_the_method": {"known_error": "This sort of defect wasn't checked systematically, but donors' levels deeper than 0.1 eV were 0.4 eV from measured ones on average, and anion vacancies' 0.6 eV; formation energies were 0.5 eV off for Schottky and Frenkel pairs, nearly all in halides, and a like calculation of neutral oxygen vacancies was 0.8 eV off."}}, "run_times": {"this_property": ["Our DFT code, r²SCAN single point, 2 runs (8 atoms): 7 s (4×4×4 k-mesh) and 19 s (200 k-points) on 4 vCPUs (AMD EPYC).", "Our DFT code, r²SCAN single point with band energies, 2 runs (8 atoms, 5×5×5 k-mesh): 12 s (bands at 3 k-points) and 23 s (bands at 97 k-points) on 4 vCPUs (AMD EPYC).", "Our DFT code, HSE06 single point (8 atoms, 75 k-points): 30 s on 16 vCPUs (AMD EPYC).", "Our DFT code, r²SCAN single point with band energies (8 atoms, 5×5×5 k-mesh, bands at 4 k-points): 10 s on 4 vCPUs (AMD EPYC).", "Our DFT code, r²SCAN DFPT Γ-point phonons, permittivity and Born charges with their ground state (8 atoms, 200 k-points, further k-points of its own for the field's response): 5.1 min on 4 vCPUs (Intel Xeon 6975P-C).", "pydefect, finite-size charge corrections, 43 runs: 1 to 4 s each on 4 vCPUs, summing to 76 s.", "Its runs, timed or not, include those on the perfect crystal, and any on an element, but not those behind its hull of competing phases."]}}